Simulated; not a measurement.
{"formula": "Ca3Y2Sb3O14", "space_group": "C2/m", "property": "Mössbauer parameters", "of": {"nucleus": "121Sb"}, "method": {"name": "r²SCAN", "program": "dft", "known_error": "In our tests its isomer shifts missed 16 measured ones by 0.5 mm/s on average, and its quadrupole couplings missed 83 measured ones of various elements, three of them Sb's, by 10% in the median."}, "notes": ["The parameters are for atoms at rest. Velocities are for the γ ray of 37.13 keV. The coupling is eQVzz, for the ground level's tabulated quadrupole moment Q of −543 mb (Stone, IAEA, INDC(NDS)-0833, 2021). A site's number counts its element's sites in the structure's order.", "The hyperfine field rests on the calculated magnetic order, leaves out its orbital and dipolar parts, and isn't given as a value. At Sb in Pd₂MnSb it was 15% too large (Phys. Rev. C 13, OSTI 7362589).", "The isomer shift is against InSb, from the density at the nucleus by a straight line that is fitted to the measured shifts of 16 sites. In our tests that line put InSb itself at +0.47 mm/s, and not at zero. How well it ranks similar crystals hasn't been tested.", "Spin–orbit coupling is left out, which can move the gradients at and beside Sb. In our tests it moved some heavy elements' by next to nothing, and Bi's in Bi₂Se₃ by over half.", "The gradients are those of the magnetic state, whose order, uneven filling of the orbitals or slight distortion can give a site a gradient or an asymmetry that the structure's symmetry forbids.", "The remaining notes are on the crystal's structure and ground state.", "Without a U, r²SCAN can turn an insulating oxide or halide with moments into a metal.", "r²SCAN can give a metal moments that are too large, or that the real one lacks, and can choose the wrong order."], "caution": "The crystal's structure or ground state is in some doubt; see the notes after the results.", "structure": {"cell": {"a": 12.803, "b": 7.421, "c": 7.33, "beta": 124.38}, "sites": [["Ca", "2a", 0, 0, 0], ["Ca", "2b", 0, 0.5, 0], ["Ca", "2c", 0, 0, 0.5], ["Y", "4f", 0.25, 0.25, 0.5], ["Sb", "2d", 0, 0.5, 0.5], ["Sb", "4e", 0.25, 0.25, 0], ["O", "4i", 0.1282, 0, 0.3892], ["O", "4i", 0.187, 0, 0.9117], ["O", "4i", 0.3956, 0, 0.6179], ["O", "8j", 0.1088, 0.2977, 0.6884], ["O", "8j", 0.1435, 0.2654, 0.1121]], "relaxed_in": "r²SCAN", "starting_structure": "a guess, made by putting other elements into another crystal's structure, and relaxing or resizing it with learned potentials"}, "values": {"sites": {"Sb1": {"isomer_shift_mm_per_s": 8.46, "quadrupole_coupling_mm_per_s": 4.51, "Vzz_1e21_V_per_m2": -10.3, "asymmetry": 0.28, "Vzz_axis": "towards a neighbouring O", "contact_hyperfine_field_T": null}, "Sb2": {"isomer_shift_mm_per_s": 8.48, "quadrupole_coupling_mm_per_s": 5.16, "Vzz_1e21_V_per_m2": -11.8, "asymmetry": 0.26, "Vzz_axis": "towards a neighbouring O", "contact_hyperfine_field_T": null}}, "mean_isomer_shift_mm_per_s": 8.48}, "ground_state": {"method": "r²SCAN", "program": "dft", "energy_above_hull_meV_per_atom": 54, "magnetic_order": "ferromagnetic"}, "notes_on_the_results": {"notes": ["At Sb1 the calculation gives a contact hyperfine field of −1.8 T, counted as positive along the crystal's net spin moment.", "At Sb2 the calculation gives a contact hyperfine field of −3.9 T, counted as positive along the crystal's net spin moment.", "By Löwdin's projections, Sb1's valence shell holds 0.96 s and 1.77 p electrons, of which the p orbital along the axis of Vzz holds 0.60 electrons, and the two across it 0.59 each on average; Sb2's valence shell holds 0.96 s and 1.77 p electrons, of which the p orbital along the axis of Vzz holds 0.60 electrons, and the two across it 0.58 each on average. These counts move charge from anions to cations, so they compare only between sites with like neighbours, and to about 0.03 electron. In our tests an imbalance of under 0.2 electron followed the gradient poorly. In a few test crystals an s electron was worth about −19 mm/s of shift, and a p electron +1.", "The remaining notes are on the crystal's structure and ground state.", "The ground state's Fermi level lies about 0.2 eV below a gap of about 3.3 eV, with 1 hole between them for every 22 atoms. A functional without exact exchange, or a high symmetry, can spread out a carrier that the real crystal traps."]}, "run_times": {"this_property": ["r²SCAN single point with electric field gradients, 2 runs (22 atoms, spin-polarised): 61 s (300 k-points) and 2.5 min (700 k-points) on 16 vCPUs (AMD EPYC).", "r²SCAN single point (22 atoms, 384 k-points, spin-polarised): 98 s on 16 vCPUs (AMD EPYC).", "Together these used 82 vCPU-minutes."]}}